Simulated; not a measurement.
{"formula": "YAlSn", "space_group": "Cmcm", "property": "plasma frequency and Fermi velocity", "method": {"name": "r²SCAN", "program": "The DFT code and BoltzTraP2 26.3.1", "known_error": "In our tests on 28 metals, its plasma frequencies missed the measured ones by 13% in the median and were mostly too high, most of all in the magnets Fe and FeSn, at 1.7 and 2.6 times the measured."}, "notes": ["BoltzTraP2 interpolated the bands from 261 irreducible k-points. The sums over the Fermi surface are at 300 K, without spin–orbit coupling. The plasma frequency is Drude's, unscreened. All electrons are taken to have one mean free path λ, which isn't calculated. Correlations that make electrons heavier are left out."], "structure": {"cell": {"a": 4.236, "b": 11.053, "c": 6.054}, "sites": [["Y", "4c", 0, 0.324, 0.25], ["Al", "4a", 0, 0, 0], ["Sn", "4c", 0, 0.6153, 0.25]], "relaxed_in": "r²SCAN", "starting_structure": "a calculated one from the Alexandria database"}, "values": {"plasma_frequency_eV": 3.93, "rms_fermi_velocity_1e5_m_per_s": 6.65, "resistivity_times_mean_free_path_1e-16_ohm_m2": 22.5, "lowest_plasma_frequency_eV": 3.31, "highest_plasma_frequency_eV": 4.27, "resistivity_times_mean_free_path_along_best_axis_1e-16_ohm_m2": 18.2, "resistivity_times_mean_free_path_along_worst_axis_1e-16_ohm_m2": 29.5}, "ground_state": {"method": "r²SCAN", "program": "dft", "energy_above_hull_meV_per_atom": 53, "magnetic_order": "none"}, "notes_on_the_results": {"notes": ["The plasma frequency is 4.27 eV along a, 4.14 along c and 3.31 along b, with a root mean square of 3.93. On their own k-mesh, these sums have 0.32 states per eV and atom at the Fermi level.", "The resistivity times λ is 18.2 × 10⁻¹⁶ Ω m² along a, 22.6 along c and 29.5 along b, with a harmonic mean of 22.5."]}, "run_times": {"this_property": ["r²SCAN single point with band energies (6 atoms, 320 k-points, bands at 120 k-points): 15 s on 4 vCPUs (AMD EPYC).", "r²SCAN single point with band energies, 2 runs (6 atoms, 320 k-points): 7 s (bands at 261 k-points) and 8 s (bands at 320 k-points) on 16 vCPUs (AMD EPYC).", "BoltzTraP2, band interpolation and Boltzmann transport, 2 runs (6 atoms, 5 bands): 8 s (261 irreducible k-points) and 9 s (120 irreducible k-points) on 4 vCPUs (AMD EPYC).", "Together these used 6.1 vCPU-minutes."]}}